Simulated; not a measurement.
{"formula": "Ti2CrCo", "space_group": "P4/mmm", "property": "magnetic ordering temperature, exchange couplings and magnons", "method": {"name": "r²SCAN linear response, with a classical Monte Carlo", "program": "The DFT code and UppASD 6.0.2"}, "notes": ["The spins are turned slightly, with all the electrons free to relax, and the energy is mapped on E = −Σ J e·e over pairs of unit vectors, so a positive J favours parallel spins.", "The model leaves out anisotropy, which can hold a collinear order against a small gain.", "The Curie–Weiss temperature is much rougher than an ordering temperature, and can have the wrong sign where couplings compete.", "A coupling's neighbours are the number of such pairs that an atom of its first site has, on average.", "The remaining notes are on the crystal's structure and ground state.", "r²SCAN puts the magnetic metals Cr, Fe and Co too low in energy beside many of their compounds, so one that has been made can seem unstable, most of all where that element is among its competing phases.", "r²SCAN can give a metal moments that are too large, or that the real one lacks, and can choose the wrong order."], "caution": "Some of these results are doubtful; see the notes after them.", "values": {"curie_temperature_K": null, "mean_field_temperature_K": null, "curie_weiss_temperature_K": 594, "model_keeps_the_order": false, "magnon_bandwidth_meV": null, "mean_spins_with_what_they_induce_μB": {"Cr": 1.08, "Co": 1.0}, "chief_couplings": [{"pair": "Cr–Cr", "distance_Å": 2.99, "neighbours": 2, "J_meV": 46.3}, {"pair": "Cr–Cr", "distance_Å": 4.27, "neighbours": 4, "J_meV": 6.6}, {"pair": "Cr–Cr", "distance_Å": 5.22, "neighbours": 8, "J_meV": 7.7}, {"pair": "Co–Co", "distance_Å": 2.99, "neighbours": 2, "J_meV": 24.7}, {"pair": "Co–Co", "distance_Å": 6.04, "neighbours": 4, "J_meV": 7.7}, {"pair": "Cr–Co", "distance_Å": 3.02, "neighbours": 4, "J_meV": 4.9}, {"pair": "Cr–Co", "distance_Å": 4.25, "neighbours": 8, "J_meV": -1.6}]}, "structure": {"cell": {"a": 4.27, "c": 2.995}, "sites": [["Ti", "2e", 0, 0.5, 0.5], ["Cr", "1a", 0, 0, 0], ["Co", "1c", 0.5, 0.5, 0]], "relaxed_in": "r²SCAN", "starting_structure": "a calculated one from the Alexandria database"}, "ground_state": {"method": "r²SCAN", "program": "dft", "energy_above_hull_meV_per_atom": 73, "magnetic_order": "ferromagnetic"}, "notes_on_the_results": {"notes": ["In this calculation it is a metal. The moment on Ti (0.57 μB) counts as induced, and not as a spin. Induced moments are by Hirshfeld's partitioning. The spins of Co are given the atoms' own moments, by Hirshfeld's partitioning, since the DFT code's figure for the moment that turns with each is much smaller, or of the other sign. The magnons depend on that choice, and are rough.", "All of one atom's couplings add up to: Cr +191, Co +111 meV. The model fades them out between 12 and 24 Å, and each sum is of the faded ones, though the chief couplings are given whole. Couplings that aren't listed change these sums markedly.", "Cooled in UppASD, the model ends in another collinear order, 2.4 meV per spin below this order. That gain is 3.1% of the cooled state's energy. In that state the Cr–Co pairs at 3.02 Å that are parallel in this order have a mean cosine of −1.00, and the Cr–Co pairs at 4.25 Å that are parallel in this order have a mean cosine of −1.00.", "In a classical Monte Carlo (UppASD) the cooled state orders at 577 K, against 747 K in mean field. Since that state isn't the collinear order that was calculated, neither of its temperatures is given as a value. Couplings from small turns may not hold so far from the calculated order, so they suggest only that turning some spins would lower it. Moments this small change their size as they turn, which the model leaves out, so the temperatures may be wrong by a factor of two or more.", "The response is on a k-mesh of 1,728 points, with a smearing of 0.1 eV.", "A metal's distant couplings converge slowly. In our test on 142 metals of up to 16 atoms, by the force theorem, a k-mesh 1.5 times as fine, with the couplings faded out by 36 Å, changed the mean-field temperature by a median 1%. It changed those stiffnesses and magnon speeds that we would give as values by a median 3%, and one in ten by over 14%, and it reversed the order's stability against small turns in 9 of the metals."]}, "run_times": {"this_property": ["r²SCAN single point (4 atoms, 250 k-points, spin-polarised, light settings): 7 s on 4 vCPUs (Intel Xeon).", "r²SCAN single point with exchange couplings (4 atoms, 1,728 k-points, spin-polarised): 4.7 min on 4 vCPUs (Intel Xeon).", "UppASD, classical Heisenberg Monte Carlo temperature scan with the model's ground state (2 spins and 2,104 couplings per cell, supercells of some thousands of spins): 8.8 min on 4 vCPUs (Intel Xeon).", "Together these used 54 vCPU-minutes."]}}